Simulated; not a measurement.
{"formula": "BaPd6As4", "space_group": "P-6m2", "property": "orbital make-up of the electronic states", "method": {"name": "r²SCAN, with Löwdin's projections of the states", "program": "our DFT code", "known_error": "In our tests on 61 crystals, our DFT code and VASP agreed within 0.05 eV on a centre and 1 point on a share nine times in ten, but another choice of orbitals often changes a share by 10 to 60% of itself, and typically moves a centre by 0.1 eV, or by 0.3 for an early metal's d and 0.7 for a metal's p."}, "notes": ["Our DFT code projects the states on free atoms' orbitals, made orthogonal by Löwdin's method, and our own script averages over energy, so counts and shares are approximate.", "A shell's centre is the mean energy of the middle 80% of its filled states, over all its element's atoms, and its marks are the means around their 10% and 90% points. Its count includes its share of the bonds, so a formally empty shell has one too.", "Energies are from the Fermi level, and states are counted down to −12 eV, or −17 for Ba 5p, As 4s and As 4p. A shell may have gaps between its marks, so its centre is a mean and needn't be a level. Weight in a distant band can pull a mark far out, and the centre too.", "Densities of states are of both spins, and are converged to about 5%, except beside narrow peaks and in dips. Those at the Fermi level are averaged over about 0.1 eV, so beside a steep edge they take in its tail.", "The rest of the states lies in shells that aren't named, such as most elements' outer s, or in no orbital, as between the atoms. Most metals' empty p shells aren't projected on, so their neighbours' counts and shares take in part of that weight.", "The empty d shell of Ba is projected on for the shares, and not for the counts.", "The d shell of Ba is wide enough to take in part of the neighbours' states, so its weight at the Fermi level can be too high.", "These states are calculated without spin–orbit coupling, which would split Ba 5p."], "structure": {"cell": {"a": 7.361, "c": 4.152}, "sites": [["Ba", "1a", 0, 0, 0], ["Pd", "3j", 0.5375, 0.4625, 0], ["Pd", "3k", 0.2037, 0.7963, 0.5], ["As", "1c", "1/3", "2/3", 0], ["As", "3k", 0.8064, 0.1936, 0.5]], "relaxed_in": "r²SCAN", "starting_structure": "a calculated one from the Alexandria database"}, "values": {"filled_shells": {"Ba 5p": {"electrons_per_atom": 5.9, "centre_eV": -13.12, "lower_mark_eV": -13.8, "upper_mark_eV": -10.5}, "Pd 4d": {"electrons_per_atom": 9.2, "centre_eV": -3.24, "lower_mark_eV": -5.2, "upper_mark_eV": -1.6}, "As 4s": {"electrons_per_atom": 1.7, "centre_eV": -11.5, "lower_mark_eV": -13.2, "upper_mark_eV": -4.9}, "As 4p": {"electrons_per_atom": 3.6, "centre_eV": -4.05, "lower_mark_eV": -6.3, "upper_mark_eV": -0.6}}, "states_at_the_fermi_level_per_eV_per_atom": 0.57, "mean_states_per_eV_per_atom_in_ranges_from_the_fermi_level": {"−1.5 to 0 eV": 0.53, "−0.3 to 0 eV": 0.68, "0 to 0.3 eV": 0.48, "0 to 1.5 eV": 0.46}, "shares_at_the_fermi_level_percent": {"Pd 4d": 41, "As 4p": 40, "Ba 5d": 7, "As 4s": 5, "the rest": 8}, "states_at_the_fermi_level_per_eV_per_atom_of_its_element": {"Ba 5d": 0.43, "Pd 4d": 0.43, "As 4s": 0.072, "As 4p": 0.63}}, "ground_state": {"method": "r²SCAN", "program": "our DFT code", "energy_above_hull_meV_per_atom": 104, "magnetic_order": "none"}, "notes_on_the_results": {"notes": ["Within 1.5 eV of the Fermi level the density of states, per eV and atom and averaged over about 0.1 eV, is highest (0.69) at −0.10 eV. Within 1.5 eV of the Fermi level it is lowest (0.23) at the upper end of that range."]}, "run_times": {"this_property": ["Our DFT code, r²SCAN single point with density of states, 2 runs (11 atoms, 324 k-points, 1,936-point k-mesh for the density of states): 19 to 38 s each on 16 vCPUs.", "Of these, the runs added for the analysis of the shells (methods run: r²SCAN) used 5.1 vCPU-minutes.", "Of these, the runs added for the analysis of the Fermi level (methods run: r²SCAN) used 10 vCPU-minutes.", "A calculation may also rest on runs that weren't added for it."]}}